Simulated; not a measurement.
{"formula": "La2RhPd3Sb4", "space_group": "P-4m2", "property": "relaxed structure and formation energy", "method": {"name": "r²SCAN", "program": "dft", "known_error": "On compounds other than oxides and halides in our tests, it missed measured formation enthalpies by 0.06 eV per atom and volumes by 1.6% on average. Its competing phases and elements may have used any of our builds. Put on one zero, their energies agreed within 0.13 meV per atom in nine of ten, but about one magnetic run in fifty ended in another state."}, "notes": ["A learned potential took the relaxation's first steps, and DFT finished it. No distortion of lower symmetry was looked for, except any that an order of spins or orbitals brings, so the crystal may be unstable against one.", "The values with spin–orbit coupling rest on a further run, with no atom moved. All the others leave it out.", "The hull is built from a list of measured and predicted phases of these elements, in the same method. Most of those were relaxed by a learned potential and then loosely by DFT, which in a few left the potential's cell as it was.", "In our tests the cohesive energies of 22 transition metals missed by 0.4 eV per atom on average, and a compound carries its elements' errors in proportion.", "The states at the Fermi level are averaged over about 0.1 eV.", "A label such as Pd1 counts that element's sites, in the structure's order.", "Our list of phases has no other structure of this formula, so none was compared."], "values": {"formation_energy_eV_per_atom": -0.926, "energy_above_hull_meV_per_atom": 46, "cohesive_energy_eV_per_atom": 4.5, "band_gap_eV": 0.0, "states_at_fermi_level_per_eV_per_atom": 0.41, "unenhanced_sommerfeld_coefficient_mJ_per_K2_per_mol_of_atoms": 0.97, "density_g_per_cm3": 8.67, "volume_Å3_per_atom": 22.73, "magnetic_order": "none", "formation_energy_with_spin_orbit_eV_per_atom": -0.921, "band_gap_with_spin_orbit_eV": 0.0, "states_at_fermi_level_with_spin_orbit_per_eV_per_atom": 0.41, "dimensions_of_bonding": 3, "is_polar": false, "nearest_neighbours_Å": {"Pd–Sb": 2.61, "Rh–Sb": 2.67, "La–Rh": 3.43}, "neighbours": {"La": "2 Rh at 3.43 Å, 6 Pd (2 at 3.43 and 4 at 3.57 Å) and 8 Sb (4 at 3.50 and 4 at 3.59 Å) [1 more Sb at 3.84 Å]", "Rh": "4 Sb at 2.67 Å, 4 Pd at 3.29 Å and 4 La at 3.43 Å", "Pd1": "4 Sb at 2.67 Å, 4 Rh at 3.29 Å and 4 La at 3.43 Å", "Pd2": "5 Sb (1 at 2.61 and 4 at 2.68 Å) and 4 La at 3.57 Å", "Sb1 and Sb2": "4 Pd at 2.68 Å, 4 Sb at 3.29 Å and 4 La at 3.59 Å [distorted cuboctahedron]", "Sb3": "3 Pd (1 at 2.61 and 2 at 2.67 Å), 2 Rh at 2.67 Å and 4 La at 3.50 Å [1 more La at 3.84 Å]"}, "lowest_mixture_of_other_formulas": [{"formula": "LaPd2Sb2", "space_group": "P4/nmm", "share_of_atoms": 0.5, "formation_energy_eV_per_atom": -0.955, "structure_is_from": "the Materials Project"}, {"formula": "LaRhPdSb2", "space_group": "P4/nmm", "share_of_atoms": 0.5, "formation_energy_eV_per_atom": -0.99, "structure_is_from": "OQMD"}], "energy_above_that_mixture_meV_per_atom": 46}, "structure": {"cell": {"a": 4.646, "c": 10.529}, "sites": [["La", "2g", 0, 0.5, 0.2397], ["Rh", "1a", 0, 0, 0], ["Pd", "1b", 0.5, 0.5, 0], ["Pd", "2g", 0, 0.5, 0.6277], ["Sb", "1c", 0.5, 0.5, 0.5], ["Sb", "1d", 0, 0, 0.5], ["Sb", "2g", 0, 0.5, 0.8754]], "relaxed_in": "r²SCAN", "before_relaxation": {"source": "a calculated one from the Alexandria database", "space_group": "P-4m2", "cell": {"a": 4.679, "c": 10.518}, "sites": [["La", "2g", 0, 0.5, 0.2397], ["Rh", "1a", 0, 0, 0], ["Pd", "1b", 0.5, 0.5, 0], ["Pd", "2g", 0, 0.5, 0.6272], ["Sb", "1c", 0.5, 0.5, 0.5], ["Sb", "1d", 0, 0, 0.5], ["Sb", "2g", 0, 0.5, 0.8755]]}}, "notes_on_the_results": {"notes": ["The formation energy is relative to double hcp La, fcc Rh, fcc Pd (ferromagnetic in r²SCAN, unlike the real metal; the moments lower that metal by about 10 meV per Pd atom) and rhombohedral Sb.", "No lower state came from starting with parallel or opposed spins."]}, "run_times": {"relaxation_and_ground_state": ["The learned potential PET-MAD, first guess at the structure, which DFT may not use (10 atoms): 13 s on 4 vCPUs (AMD EPYC).", "r²SCAN single point, 8 runs: from 13 s (10 atoms, 144 k-points, light settings) to 64 s (20 atoms, 72 k-points, spin-polarised, light settings) on 4 vCPUs (AMD EPYC), summing to 4.1 min.", "r²SCAN single point (20 atoms, 72 k-points, spin-polarised, light settings): 28 s on 16 vCPUs (AMD EPYC).", "r²SCAN relaxation (10 atoms, 192 k-points, 5 steps): 14 s on 16 vCPUs (AMD EPYC).", "r²SCAN single point with band energies (10 atoms, 196 k-points, bands at 121 k-points): 15 s on 16 vCPUs (AMD EPYC).", "r²SCAN single point with density of states (10 atoms, 147 k-points, 1,176-point k-mesh for the density of states): 13 s on 16 vCPUs (AMD EPYC).", "r²SCAN+SOC single point with density of states (10 atoms, 147 k-points, 1,176-point k-mesh for the density of states): 53 s on 16 vCPUs (AMD EPYC).", "Together these used 50 vCPU-minutes."]}}